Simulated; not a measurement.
{"material": "ZrPtGa", "space_group": "P-62m (189)", "method": "Plane-wave PAW DFT in our DFT code, on a perfect, fully ordered crystal, which may really be disordered, or stable only at another pressure or temperature. The main method, r²SCAN, relaxed it at 0 K within its space group, and searched its primitive cell for a lower electronic or magnetic state. Its Fermi surface is in r²SCAN, PBEsol, LAK (the meta-GGA of Lebeda, Aschebrock and Kümmel), HSE06 and r²SCAN with spin–orbit coupling, all from that structure and any moments, with no further search. Spin–orbit coupling is left out unless it's named. The interpolated bands were cut into sheets at a row of energies, for a thermal mean at 295 K, and Chambers's formula was summed over the electrons' semiclassical orbits on them, without magnetic breakdown. Except in any section on phonons, the scattering isn't calculated. Every state is assumed to have either the same mean free path λ or the same relaxation time, whose size then cancels from the weak-field Hall coefficient. The Hall tensors for assumed scattering in r²SCAN, PBEsol, LAK, HSE06 and r²SCAN with spin–orbit coupling, at 295 and 0 K, and any bands' parts of them, come instead from further runs, in which our own code summed the weak-field limit of Chambers's formula over the sheets' triangles, with no orbits. Those sheets were cut at the usual accuracy.", "definitions": "The Hall tensor R is that of E = (R B) × J, and is negative for electrons. Its mean is a third of its trace. The Hall density is 1/|eR|, from that mean, and counts the carriers only for a single round pocket. ρλ is the resistivity times an equal path, and its mean is that of the mean conductivity. The Hall mobility is the size of the mean R over the mean resistivity, so in an anisotropic metal it mixes directions. It's left out where the anisotropy is extreme, or puts it above the mobility for every choice of axes. The ballistic conductance is per area of the named plane. x lies along a, y in the plane of a and b, and z at right angles to both.", "tests": "Our tests, as shares of a Hall tensor's largest component (or of 0.5e-10 m³/C, if that is more), for assumed scattering: in the main method, finer meshes and sheets moved about 4,000 metals' tensors at 0 K by a median 0.3%, about one in 100 by over 10%, and the worst by 56%. Our own sum over the triangles stands in for the orbits where the usual sheets failed, where ρλ differs over tenfold between directions, or where the tensors at 0 and 295 K lie very far apart. In PBEsol, VASP with BoltzTraP2 repeated 131 cells of up to 8 atoms within a median 2.5% for equal paths and 5% for equal times, though a tenth were over about 20% off, and the worst 73%. The finer settings moved the mean transverse magnetoresistance at 100 T nm by a median 0.3% of itself and up to 20%, where it's over 0.001%. HSE06's k-mesh is twice as coarse as the others', and neither it nor the phonons' meshes were tested.", "lab_check": "Our Hall coefficients missed their lab check, which was fixed beforehand for equal paths. In 15 nonmagnetic compounds at room temperature, two of them silicides and none an aluminide, the main method's differed from the measured ones by a median 59%, with one sign wrong, and 5 of 14 elements' signs were wrong too. For equal times the compounds' differed by 57%, with no sign wrong. With the phonons' own scattering they differed by 39%, with no sign wrong, in the 14 that gave a value. Most of the measurements are of films or were read off figures, and three doubtful ones were left out. Other studies of three of our worst misses, which we looked for only afterwards, differ from those used by up to tenfold and lie nearer to ours, so these figures may overstate our errors up to twofold.", "series": ["Crystals in P-62m with 3 Ga, 3 Zr and 1+2 X in the primitive cell: Hall coefficients"], "doubts": ["Some of these results are doubtful; see the notes after them."], "with_the_phonons'_scattering": "Its phonons weren't calculated, so its stability is unchecked too.", "Hall_coefficient_at_295_K_for_assumed_scattering_1e-10_m3_C": {"r²SCAN": {"equal_mean_free_paths": {"field along a": 0.148, "field along c": -19.0, "mean": -6.23}, "equal_relaxation_times": {"field along a": 2.69, "field along c": -27.1, "mean": -7.25}}, "PBEsol": {"equal_mean_free_paths": {"field along a": 0.161, "field along c": -9.2, "mean": -2.96}, "equal_relaxation_times": {"field along a": 1.87, "field along c": -21.1, "mean": -5.79}}, "LAK": {"equal_mean_free_paths": {"field along a": 0.137, "field along c": -21.1, "mean": -6.93}, "equal_relaxation_times": {"field along a": 2.88, "field along c": -30.5, "mean": -8.26}}, "HSE06": {"equal_mean_free_paths": {"field along a": 0.122, "field along c": -21.4, "mean": -7.05}, "equal_relaxation_times": {"field along a": 2.73, "field along c": -31.5, "mean": -8.69}}, "r²SCAN with spin–orbit coupling": {"equal_mean_free_paths": {"field along a": 0.13, "field along c": -11.9, "mean": -3.89}, "equal_relaxation_times": {"field along a": 3.09, "field along c": -14.2, "mean": -2.67}}}, "its_mean_for_equal_paths": {"sign": "All 5 methods with a value have it negative, though they share that assumption.", "range_across_methods_1e-10_m3_C": 4.09, "as_percent_of_their_mean_size": 76.0}, "from_that_mean": {"r²SCAN": {"sign": "as of electrons", "Hall_density_1e22_per_cm3": 1.0, "Hall_density_per_atom": 0.176}, "PBEsol": {"sign": "as of electrons", "Hall_density_1e22_per_cm3": 2.11, "Hall_density_per_atom": 0.371}, "LAK": {"sign": "as of electrons", "Hall_density_1e22_per_cm3": 0.901, "Hall_density_per_atom": 0.159}, "HSE06": {"sign": "as of electrons", "Hall_density_1e22_per_cm3": 0.885, "Hall_density_per_atom": 0.156}, "r²SCAN with spin–orbit coupling": {"sign": "as of electrons", "Hall_density_1e22_per_cm3": 1.61, "Hall_density_per_atom": 0.283}}, "by_band_in_r²SCAN_for_equal_paths": {"about": "The bands near the Fermi level, upwards in energy, but for those with next to no part. Two that a screw axis sticks together on a face of the zone count as one.", "bands": [{"percent_of_the_conductivity": 0.0, "part_of_the_mean_Hall_coefficient_1e-10_m3_C": 0.006}, {"percent_of_the_conductivity": 33.6, "part_of_the_mean_Hall_coefficient_1e-10_m3_C": 4.48}, {"percent_of_the_conductivity": 33.4, "part_of_the_mean_Hall_coefficient_1e-10_m3_C": -8.63}, {"percent_of_the_conductivity": 33.0, "part_of_the_mean_Hall_coefficient_1e-10_m3_C": -2.09}]}, "magnetoresistance": {"about": "The rise of the resistivity in a field, in % and to no finer than 0.001, for equal paths. It depends only on the field times the path. A mean is over fields and currents along x, y and z. These values have no lab check.", "transverse_mean": {"r²SCAN": {"100 T nm": 0.91, "1000 T nm": 45.0}, "PBEsol": {"100 T nm": 0.87, "1000 T nm": 43.0}, "LAK": {"100 T nm": 0.93, "1000 T nm": 46.0}, "HSE06": {"100 T nm": 1.2, "1000 T nm": 49.0}, "r²SCAN with spin–orbit coupling": {"100 T nm": 0.75, "1000 T nm": 46.0}}, "longitudinal_mean": {"r²SCAN": {"100 T nm": 0.64, "1000 T nm": 25.0}, "PBEsol": {"100 T nm": 0.61, "1000 T nm": 24.0}, "LAK": {"100 T nm": 0.66, "1000 T nm": 26.0}, "HSE06": {"100 T nm": 0.92, "1000 T nm": 28.0}, "r²SCAN with spin–orbit coupling": {"100 T nm": 0.48, "1000 T nm": 25.0}}, "in_r²SCAN_at_100_T_nm": {"field along x": {"current along x": 0.93, "current along y": 2.7, "current along z": 0.001}, "field along y": {"current along x": 2.6, "current along y": 0.99, "current along z": 0.001}, "field along z": {"current along x": 0.071, "current along y": 0.071, "current along z": 0.0}}}, "Fermi_surface": {"r²SCAN": {"rho_lambda_1e-16_ohm_m2": {"along a": 418.0, "along c": 9.68, "mean": 27.7}, "mean_speed_1e5_m_s": 5.89, "ballistic_conductance_1e15_S_m2": {"(0001)": 0.528, "(10-10)": 0.0658, "(11-20)": 0.0653, "(10-11)": 0.456}}, "PBEsol": {"rho_lambda_1e-16_ohm_m2": {"along a": 350.0, "along c": 9.72, "mean": 27.6}, "mean_speed_1e5_m_s": 5.41, "ballistic_conductance_1e15_S_m2": {"(0001)": 0.528, "(10-10)": 0.0722, "(11-20)": 0.0717, "(10-11)": 0.456}}, "LAK": {"rho_lambda_1e-16_ohm_m2": {"along a": 489.0, "along c": 9.65, "mean": 27.8}, "mean_speed_1e5_m_s": 6.14, "ballistic_conductance_1e15_S_m2": {"(0001)": 0.528, "(10-10)": 0.0602, "(11-20)": 0.0596, "(10-11)": 0.456}}, "HSE06": {"rho_lambda_1e-16_ohm_m2": {"along a": 552.0, "along c": 9.63, "mean": 27.9}, "mean_speed_1e5_m_s": 6.92, "ballistic_conductance_1e15_S_m2": {"(0001)": 0.528, "(10-10)": 0.0576, "(11-20)": 0.0573, "(10-11)": 0.456}}, "r²SCAN with spin–orbit coupling": {"rho_lambda_1e-16_ohm_m2": {"along a": 511.0, "along c": 9.64, "mean": 27.9}, "mean_speed_1e5_m_s": 5.69, "ballistic_conductance_1e15_S_m2": {"(0001)": 0.528, "(10-10)": 0.0557, "(11-20)": 0.0555, "(10-11)": 0.456}}}, "at_0_K": {"Hall_coefficient_1e-10_m3_C": {"r²SCAN": {"equal_mean_free_paths": {"field along a": 0.147, "field along c": -19.6, "mean": -6.43}, "equal_relaxation_times": {"field along a": 2.68, "field along c": -27.5, "mean": -7.38}}}, "largest_change_of_a_component_with_finer_meshes_and_sheets_in_r²SCAN": {"equal_mean_free_paths": {"1e-10_m3_C": 0.13, "percent_of_the_largest_component": 0.7}, "equal_relaxation_times": {"1e-10_m3_C": 0.023, "percent_of_the_largest_component": 0.1}}}, "copper_calculated_likewise": {"Hall_coefficient_at_295_K_1e-10_m3_C": {"with_the_phonons'_scattering": {"r²SCAN": -0.399, "PBEsol": -0.389, "RPBE": -0.477}, "equal_mean_free_paths": {"r²SCAN": -0.357, "PBEsol": -0.358, "LAK": -0.35, "HSE06": -0.375}, "equal_relaxation_times": {"r²SCAN": -0.452, "PBEsol": -0.453, "LAK": -0.444, "HSE06": -0.472}}, "transverse_magnetoresistance_at_100_T_nm_percent": {"r²SCAN": 0.027, "PBEsol": 0.027, "LAK": 0.027, "HSE06": 0.028}}, "structure_in_r²SCAN": {"conventional_cell": {"lengths_A": [7.1277, 7.1277, 3.6007], "angles_deg": [90.0, 90.0, 120.0]}, "primitive_vectors_A": [[7.1277, 0.0, 0.0], [-3.5638, 6.1727, 0.0], [0.0, 0.0, 3.6007]], "fractional_sites": [["Zr", 0.3967, 0.0, 0.0], ["Zr", 0.0, 0.3967, 0.0], ["Zr", 0.6033, 0.6033, 0.0], ["Pt", 0.0, 0.0, 0.0], ["Pt", 0.3333, 0.6667, 0.5], ["Pt", 0.6667, 0.3333, 0.5], ["Ga", 0.7358, 0.0, 0.5], ["Ga", 0.0, 0.7358, 0.5], ["Ga", 0.2642, 0.2642, 0.5]]}, "notes_on_the_results": {"doubts": ["In HSE06 the program warned of a possible lower state, with a gap or unpaired spins, though true metals can get that warning too. None was searched for.", "In r²SCAN its ρλ differs 43-fold between directions, so a polycrystal's Hall coefficient can lie far from this mean.", "In r²SCAN, PBEsol, LAK, HSE06 and r²SCAN with spin–orbit coupling it conducts so poorly in some direction that the Hall components with the current or the Hall voltage along it, and so their mean, may be numerically unsure."]}, "run_times": ["r²SCAN relaxation of the crystal, with a search for lower electronic states, in our DFT code (9 atoms): 208 s on 32 vCPUs (AMD EPYC 9755).", "r²SCAN Fermi sheets at 295 K, with their orbits in a magnetic field, in our DFT code (9 atoms): 212 s on 16 vCPUs (Intel Xeon).", "r²SCAN Fermi sheets at 0 K, with their orbits in a magnetic field, in our DFT code, 2 runs (9 atoms): 54 to 82 s each on 16 vCPUs (AMD EPYC 9755, Intel Xeon).", "PBEsol Fermi sheets at 295 K, with their orbits in a magnetic field, in our DFT code (9 atoms): 49 s on 16 vCPUs (AMD EPYC).", "LAK Fermi sheets at 295 K, with their orbits in a magnetic field, in our DFT code (9 atoms): 36 s on 16 vCPUs (AMD EPYC).", "HSE06 Fermi sheets at 295 K, with their orbits in a magnetic field, in our DFT code (9 atoms): 134 s on 16 vCPUs (AMD EPYC).", "r²SCAN with spin–orbit coupling Fermi sheets at 295 K, with their orbits in a magnetic field, in our DFT code (9 atoms): 142 s on 16 vCPUs (Intel Xeon).", "r²SCAN Fermi sheets at 295 K, for the sum over their triangles, in our DFT code (9 atoms): 135 s on 16 vCPUs (Intel Xeon).", "PBEsol Fermi sheets at 295 K, for the sum over their triangles, in our DFT code (9 atoms): 67 s on 16 vCPUs (Intel Xeon).", "LAK Fermi sheets at 295 K, for the sum over their triangles, in our DFT code (9 atoms): 66 s on 16 vCPUs (AMD EPYC).", "HSE06 Fermi sheets at 295 K, for the sum over their triangles, in our DFT code (9 atoms): 149 s on 16 vCPUs (AMD EPYC).", "r²SCAN with spin–orbit coupling Fermi sheets at 295 K, for the sum over their triangles, in our DFT code (9 atoms): 629 s on 16 vCPUs (Intel Xeon).", "r²SCAN Fermi sheets at 0 K, for the sum over their triangles, in our DFT code (9 atoms): 94 s on 16 vCPUs (Intel Xeon)."]}